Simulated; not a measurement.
{"formula": "Co2Ni9Ir", "space_group": "P4/mmm", "property": "magnetic ground state among collinear orders", "method": {"name": "r²SCAN", "program": "dft", "known_error": "On metals of V to Ni other than oxides and halides in our tests, it told rightly whether a magnet has a net moment or is an antiferromagnet in 82 of 96, made strong magnets' net moments 14% too large on average, and gave moments to 13 of 22 that have no magnetic order. Its competing phases and elements may have used any of our builds. Put on one zero, their energies agreed within 0.13 meV per atom in nine of ten, but about one magnetic run in fifty ended in another state."}, "notes": ["The moments are spins alone, and a site's is that within a sphere whose radius is about 0.4 of its atom's shortest bond.", "A label such as Ni1 counts that element's sites, in the structure's order.", "The values with spin–orbit coupling rest on a further run, with no atom moved and the spins started along c. All the others leave it out.", "Moments that are too large can reverse the polarisation's sign, as they do in iron.", "r²SCAN puts the magnetic metals Cr, Fe and Co too low in energy beside many of their compounds, so one that has been made can seem unstable, most of all where that element is among its competing phases.", "In our tests r²SCAN made most magnetic metals' net moments too large, a few by over half. A weak moment can be several times too large, and even a large one may not be real.", "The magnetic orders were compared without spin–orbit coupling, which is strong on Ir, and can change which is lowest."], "caution": "Some of these results are doubtful; see the notes after them.", "values": {"magnetic_order": "ferromagnetic", "kind_of_order_is_decided_in_this_method": true, "net_moment_μB_per_formula_unit": 11.51, "magnetisation_T": 1.02, "site_moments_μB": {"Co": 2.05, "Ni1": 0.78, "Ni2": 0.84, "Ni3": 0.76, "Ni4": 0.87, "Ir": 0.73}, "spin_polarisation_at_fermi_level_percent": -69, "with_spin_orbit": {"sizes_of_spin_moments_μB": {"Co": 2.05, "Ni": {"from": 0.75, "to": 0.87}, "Ir": 0.71}, "net_spin_moment_μB_per_formula_unit": 11.43}, "without_it_on_the_same_k_points": {"sizes_of_spin_moments_μB": {"Co": 2.05, "Ni": {"from": 0.77, "to": 0.89}, "Ir": 0.74}, "net_spin_moment_μB_per_formula_unit": 11.62}, "list_of_orders": [{"order": "parallel spins", "energy_meV_per_magnetic_atom": 0}, {"order": "spins opposed in none of the Co–Ni2 pairs at 2.44 Å, none of the Ni3–Ni4 pairs at 2.45 Å, none of the Co–Co pairs at 3.34 Å and all of the Ni4–Ni4 pairs at 3.63 Å (0.8 μB on only 8/9 of the Ni and no moment on Ir)", "energy_meV_per_magnetic_atom": 17.0}, {"order": "spins opposed in half of the Co–Ni2 pairs at 2.44 Å, none of the Ni3–Ni4 pairs at 2.45 Å, all of the Co–Co pairs at 3.34 Å and none of the Ni4–Ni4 pairs at 3.63 Å", "energy_meV_per_magnetic_atom": 62}]}, "structure": {"cell": {"a": 3.564, "c": 10.375}, "sites": [["Co", "2g", 0, 0, 0.3386], ["Ni", "1c", 0.5, 0.5, 0], ["Ni", "2e", 0, 0.5, 0.5], ["Ni", "2h", 0.5, 0.5, 0.337], ["Ni", "4i", 0, 0.5, 0.1752], ["Ir", "1a", 0, 0, 0]], "relaxed_in": "r²SCAN", "starting_structure": "a calculated one from the Alexandria database"}, "ground_state": {"method": "r²SCAN", "program": "dft", "energy_above_hull_meV_per_atom": 33}, "notes_on_the_results": {"notes": ["By their coarse meshes of k-points, the list's energies can be several meV off.", "The polarisation is averaged over about 0.1 eV, and is negative since it favours the minority spin.", "This is the lowest state found from 43 collinear starts. The list's distances and energies, per Co or Ni atom, are from rougher runs with fewer k-points, on the structure relaxed from parallel spins. With the two compared states relaxed and with the full k-points, the best other state lies 18.0 meV per Co or Ni atom higher. The list leaves out further states, from +82 up."]}}